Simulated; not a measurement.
{"formula": "Cs2KP", "space_group": "P6_3/mmc", "property": "spin–orbit splittings at the band edges", "method": {"name": "r²SCAN with spin–orbit coupling", "program": "dft", "known_error": "In our tests on 11 semiconductors with no atom heavier than tellurium, r²SCAN's split-off energies were typically 5% under the measured ones (in Carrier and Wei, arXiv:cond-mat/0403409), while its gaps are usually too narrow, and its spin splittings have had only one test against measurement (Sakano et al., arXiv:1205.3005)."}, "notes": ["The bands, and so the gap, were made self-consistent with spin–orbit coupling, with no atom moved.", "The crystal has an inversion, which with time reversal keeps every level twofold, so no band's spins are split."], "caution": "The crystal's structure or ground state is in some doubt; see the notes after the results.", "structure": {"cell": {"a": 5.756, "c": 11.297}, "sites": [["Cs", "4f", "1/3", "2/3", 0.5846], ["K", "2b", 0, 0, 0.25], ["P", "2c", "1/3", "2/3", 0.25]], "relaxed_in": "r²SCAN+rVV10", "starting_structure": "a calculated one from the Alexandria database"}, "values": {"r²SCAN_gap_without_the_coupling_eV": 0.52, "r²SCAN_gap_with_the_coupling_eV": 0.53, "valence_top_at": "M", "conduction_bottom_at": "Γ", "valence_spin_splitting_meV": 0, "valence_spin_splitting_coefficient_α_eV_Å": 0, "conduction_spin_splitting_meV": 0, "conduction_spin_splitting_coefficient_α_eV_Å": 0}, "ground_state": {"method": "r²SCAN+rVV10", "program": "dft", "energy_above_hull_meV_per_atom": 0, "magnetic_order": "none"}, "notes_on_the_results": {"notes": ["Without the coupling, neither edge is a threefold level that lies clear of the other bands, so no split-off energy is given.", "The remaining notes are on the crystal's structure and ground state.", "In r²SCAN+rVV10, a gap as narrow as this crystal's is often half the real one, or less."]}, "run_times": {"this_property": ["r²SCAN single point, 2 runs (8 atoms): 5 s (32 k-points) and 7 s (196 k-points) on 4 vCPUs (AMD EPYC).", "r²SCAN single point with band energies, 2 runs (8 atoms, 108 k-points): 5 s (bands at 8 k-points) and 9 s (bands at 61 k-points) on 4 vCPUs (AMD EPYC).", "r²SCAN+SOC single point with band energies (8 atoms, 75 k-points, with a search for the band edges over many further k-points): 7 s on 16 vCPUs (AMD EPYC).", "Together these used 3.6 vCPU-minutes."]}}